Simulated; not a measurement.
{"formula": "FeNiRh", "space_group": "I4mm", "property": "magnetic ground state among collinear orders", "method": {"name": "r²SCAN", "program": "dft", "known_error": "On metals of V to Ni other than oxides and halides in our tests, it told rightly whether a magnet has a net moment or is an antiferromagnet in 82 of 96, made strong magnets' net moments 14% too large on average, and gave moments to 13 of 22 that have no magnetic order. Its competing phases and elements may have used any of our builds. Put on one zero, their energies agreed within 0.13 meV per atom in nine of ten, but about one magnetic run in fifty ended in another state."}, "notes": ["The moments are spins alone, and a site's is that within a sphere whose radius is about 0.4 of its atom's shortest bond.", "Moments that are too large can reverse the polarisation's sign, as they do in iron.", "r²SCAN puts the magnetic metals Cr, Fe and Co too low in energy beside many of their compounds, so one that has been made can seem unstable, most of all where that element is among its competing phases.", "In our tests r²SCAN made most magnetic metals' net moments too large, a few by over half. A weak moment can be several times too large, and even a large one may not be real."], "caution": "Some of these results are doubtful; see the notes after them.", "structure": {"cell": {"a": 2.905, "c": 8.872}, "sites": [["Fe", "2a", 0, 0, 0], ["Ni", "2a", 0, 0, 0.3521], ["Rh", "2a", 0, 0, 0.6663]], "relaxed_in": "r²SCAN", "starting_structure": "a calculated one from the Alexandria database"}, "values": {"magnetic_order": "ferromagnetic", "kind_of_order_is_decided_in_this_method": true, "net_moment_μB_per_formula_unit": 4.96, "magnetisation_T": 1.54, "site_moments_μB": {"Fe": 3.26, "Ni": 0.99, "Rh": 0.88}, "spin_polarisation_at_fermi_level_percent": -76, "list_of_orders": [{"order": "parallel spins", "energy_meV_per_magnetic_atom": 0}, {"order": "spins opposed in none of the Fe–Fe pairs at 2.91 Å and half at 4.88 Å", "energy_meV_per_magnetic_atom": 30}, {"order": "spins opposed in none of the Fe–Fe pairs at 2.91 Å and all at 4.88 Å", "energy_meV_per_magnetic_atom": 66}, {"order": "spins opposed in half of the Fe–Fe pairs at 2.91 Å and 1/4 at 4.88 Å", "energy_meV_per_magnetic_atom": 116}, {"order": "spins opposed in all of the Fe–Fe pairs at 2.91 Å and half at 4.88 Å", "energy_meV_per_magnetic_atom": 158}]}, "ground_state": {"method": "r²SCAN", "program": "dft", "energy_above_hull_meV_per_atom": 98}, "notes_on_the_results": {"notes": ["By their coarse meshes of k-points, the list's energies can be several meV off.", "The polarisation is averaged over about 0.1 eV, and is negative since it favours the minority spin.", "The crystal's relaxation moved far from the starting structure.", "This is the lowest state found from 13 collinear starts. The list's distances and energies, per Fe or Ni atom, are from rougher runs with fewer k-points, on the structure relaxed from parallel spins. With the two compared states relaxed and with the full k-points, the best other state of short period (spins opposed in none of the pairs at 2.91 Å and all at 4.88 Å) lies 57 meV per Fe or Ni atom higher. An order that turns over less often, as with two layers up and two down, or unevenly, as with one spin in four, lies closer to parallel spins, at +28 meV per Fe or Ni atom with the full k-points, but isn't counted as the best other state. The list leaves out further states, from +122 up.", "The ground state leaves out spin–orbit coupling, which is strong on Rh, and can change or remove the moments, and with them the order and any gap."]}}